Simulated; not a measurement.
{"formula": "Sc4AlN3", "space_group": "P6_3/mmc", "property": "orbital make-up of the electronic states", "method": {"name": "r²SCAN, with Löwdin's projections of the states", "program": "our DFT code", "known_error": "In our tests on 61 crystals, our DFT code and VASP agreed within 0.05 eV on a centre and 1 point on a share nine times in ten, but another choice of orbitals often changes a share by 10 to 60% of itself, and typically moves a centre by 0.1 eV, or by 0.3 for an early metal's d and 0.7 for a metal's p."}, "notes": ["Our DFT code projects the states on free atoms' orbitals, made orthogonal by Löwdin's method, and our own script averages over energy, so counts and shares are approximate.", "A shell's centre is the mean energy of the middle 80% of its filled states, over all its element's atoms, and its marks are the means around their 10% and 90% points. Its count includes its share of the bonds, so a formally empty shell has one too.", "What a shell has below the lowest energy that is counted, as in the 2s bands of N, O and F, is left out, so its count can be short.", "Energies are from the Fermi level, and states are counted down to −12 eV. A shell may have gaps between its marks, so its centre is a mean and needn't be a level. Weight in a distant band can pull a mark far out, and the centre too.", "Densities of states are of both spins, and are converged to about 5%, except beside narrow peaks and in dips. Those at the Fermi level are averaged over about 0.1 eV, so beside a steep edge they take in its tail.", "The rest of the states lies in shells that aren't named, such as most elements' outer s, or in no orbital, as between the atoms. Most metals' empty p shells aren't projected on, so their neighbours' counts and shares take in part of that weight.", "The d shell of Sc is wide enough to take in part of the neighbours' states, so its weight in the filled states and at the Fermi level can be too high."], "structure": {"cell": {"a": 3.194, "c": 24.895}, "sites": [["Sc", "4e", 0, 0, 0.1524], ["Sc", "4f", "1/3", "2/3", 0.0507], ["Al", "2c", "1/3", "2/3", 0.25], ["N", "2a", 0, 0, 0], ["N", "4f", "1/3", "2/3", 0.6063]], "relaxed_in": "r²SCAN", "starting_structure": "a calculated one, made by putting other elements into a structure from the Materials Project or the Crystallography Open Database and relaxing it with the learned potential PET-OMat"}, "values": {"filled_shells": {"Sc 3d": {"electrons_per_atom": 1.5, "centre_eV": -3.15, "lower_mark_eV": -5.1, "upper_mark_eV": -0.4}, "Al 3p": {"electrons_per_atom": 2.4, "centre_eV": -2.07, "lower_mark_eV": -5.6, "upper_mark_eV": -0.6}, "N 2p": {"electrons_per_atom": 4.2, "centre_eV": -3.9, "lower_mark_eV": -5.2, "upper_mark_eV": -2.9}}, "states_at_the_fermi_level_per_eV_per_atom": 0.25, "mean_states_per_eV_per_atom_in_ranges_from_the_fermi_level": {"−1.5 to 0 eV": 0.26, "−0.3 to 0 eV": 0.23, "0 to 0.3 eV": 0.24, "0 to 1.5 eV": 0.3}, "shares_at_the_fermi_level_percent": {"Sc 3d": 76, "Al 3p": 15, "N 2p": 3, "the rest": 6}, "states_at_the_fermi_level_per_eV_per_atom_of_its_element": {"Sc 3d": 0.38, "Al 3p": 0.3, "N 2p": 0.021}}, "ground_state": {"method": "r²SCAN", "program": "our DFT code", "energy_above_hull_meV_per_atom": 38, "magnetic_order": "none"}, "notes_on_the_results": {"notes": ["Within 1.5 eV of the Fermi level the density of states, per eV and atom and averaged over about 0.1 eV, is highest (0.66) at +0.85 eV. It stays above half of that from +0.68 to +1.03 eV. Within 1.5 eV of the Fermi level it is lowest (0.19) at +1.30 eV."]}, "run_times": {"this_property": ["Our DFT code, r²SCAN single point with density of states (16 atoms, 507 k-points, 1,728-point k-mesh for the density of states): 16 s on 16 vCPUs (AMD EPYC)."]}}